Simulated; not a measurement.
{"formula": "BiReO4(OH)2", "space_group": "P1", "property": "effective masses", "method": {"name": "r²SCAN without spin–orbit coupling or phonons, as the bare bands' conductivity masses, averaged over each edge's carriers at 300 K", "program": "The DFT code and BoltzTraP2 26.3.1", "known_error": "Without spin–orbit coupling, masses in compounds of Tl, Pb, Bi, Po or At can be far off, and in our tests on two lead chalcogenides were about four times the measured ones or more."}, "notes": ["A carrier's mass is the harmonic mean over directions.", "The distance to the next band is the least at one k-point, among the states within 0.1 eV of the edge.", "Spin–orbit coupling on its heavy atoms can change the masses markedly.", "Coordinates of k are in the reciprocal axes of the conventional cell.", "The remaining notes are on the crystal's structure and ground state.", "With spin–orbit coupling a gap in r²SCAN is usually too narrow, so it needn't be nearer the real one than the gap without."], "values": {"electron_mass_mₑ": 1.6, "electron_masses_by_direction_mₑ": {"at 14° from [011]": 0.73, "at 21° from [01−1]": 3.9, "at 21° from a": 4.6}, "electron_density_of_states_mass_mₑ": 2.3, "effective_density_of_conduction_states_at_300_K_per_cm3": 9e+19, "conduction_bottom_at": "zone-boundary point k = (0.5, 0, 0)", "distance_to_the_next_conduction_band_eV": 0.29, "hole_mass_mₑ": 1.8, "hole_masses_by_direction_mₑ": {"at 20° from [1−1−1]": 0.95, "at 24° from the normal to the ac plane": 2.4, "at 19° from a": 4.8}, "hole_density_of_states_mass_mₑ": 3.4, "effective_density_of_valence_states_at_300_K_per_cm3": 1.6e+20, "valence_top_at": "near k = (0.38, −0.12, 0.06)", "distance_to_the_next_valence_band_eV": 0.49}, "structure": {"cell": {"a": 5.257, "b": 4.945, "c": 5.926, "alpha": 61.72, "beta": 65.86, "gamma": 63.48}, "sites": [["Bi", "1a", 0, 0, 0], ["Re", "1a", 0.5044, 0.5018, 0.5104], ["O", "1a", 0.0731, 0.72, 0.7663], ["O", "1a", 0.2379, 0.5565, 0.2899], ["O", "1a", 0.3779, 0.1413, 0.7279], ["O", "1a", 0.4545, 0.91, 0.3003], ["O", "1a", 0.6559, 0.4817, 0.7338], ["O", "1a", 0.8179, 0.3141, 0.316], ["H", "1a", 0.2417, 0.3493, 0.3055], ["H", "1a", 0.898, 0.7685, 0.7178]], "relaxed_in": "r²SCAN", "starting_structure": "a calculated one from the Alexandria database"}, "ground_state": {"method": "r²SCAN", "program": "dft", "energy_above_hull_meV_per_atom": 32, "magnetic_order": "none"}, "notes_on_the_results": {"notes": ["The remaining notes are on the crystal's structure and ground state.", "Without spin–orbit coupling, a wide gap in r²SCAN of an oxide of Bi is typically within about 10% of the measured edge of absorption."]}, "run_times": {"this_property": ["r²SCAN single point with band energies, 5 runs (10 atoms, 80 k-points): from 4 s (bands at 262 k-points) to 17 s (bands at 320 k-points) on 16 vCPUs, summing to 54 s.", "r²SCAN single point with band energies (10 atoms, 80 k-points, bands at 1 k-point): 6 s on 4 vCPUs (AMD EPYC).", "BoltzTraP2, band interpolation and Boltzmann transport (10 atoms, 3 bands, 761 irreducible k-points): 15 s on 4 vCPUs (AMD EPYC).", "Together these used 16 vCPU-minutes."]}}